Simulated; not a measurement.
{"film": "amorphous Ga–Zn oxide (Ga:Zn = 2:1)", "defect": "one added H", "method": "Plane-wave PAW DFT in VASP 6.6.1, with the potentials In_d, Ga_d_GW, Zn, O and H, at 450 eV, in a periodic amorphous cell of about 72 metal atoms, made self-consistent at the one k-point (¼, ¼, ¼). Each run begins with a rough one in PBEsol, which in a charged cell gives a BRMIX warning, as it starts from neutral atoms. Every run is a single point at a structure that r²SCAN relaxed in our DFT code, in a cell that a learned potential had quenched. A defect's structure is a minimum from a search about one site. It needn't be the lowest there, nor its charge the stable one. The cell has one defect for about 100 O, and a uniform background cancels any charge. Its O are matched to the perfect film's by the least movement, which also names any vacant site, and a distance from the defect is from the nearest of that site and its H. r²SCAN and LAK are meta-GGAs, and HSE06 is a screened hybrid. A quadrupole coupling, as NMR sees it, is C_Q = eQV_zz/h, where V_zz is the largest principal value in size of the electric field gradient at the nucleus, with the atoms at rest and no spin. η is that tensor's asymmetry, from 0 to 1, and near 1 the sign of C_Q means little. Q is 2.85783 for ²H, −25.58 for ¹⁷O, 772 for ¹¹⁵In, 107 for ⁷¹Ga and 122 for ⁶⁷Zn, in mb (Pyykkö, Mol. Phys. 116, 1328, 2018), the last good to 8%. The cores are frozen, so their polarisation is left out. The atoms described are any H, any hydroxyl's O, the nearest metal to any H on metal and, where electrons are trapped, the nearby metal or pair of metals whose spheres gain most s electrons in r²SCAN. Beside an H, those must also match the metals that hold the electrons in our DFT code. If that leaves no O or no metal, the most changed one is added, which is that within 4 Å whose 1s level the defect moves most, up or down. In, Ga and Zn count as bonded to O within 2.65, 2.35 and 2.5 Å, and to H within 2.45, 2.2 and 2.25, and H to O within 1.3.", "film's_making": "The film is modelled by 8 cubic, periodic and stoichiometric cells of 168 atoms, with no surface and no hydrogen of their own. A learned potential cooled each from a melt, at 10 K/ps from 1,900 to 700 K, at no pressure. r²SCAN relaxed the cells to zero pressure, though a cube keeps a shear stress of about 1 GPa, and aged them: it put a vacancy (neutral, and +2) or a proton at each O, or a hydride beside each metal atom, relaxed, undid that and relaxed again, and kept any form that was over 0.04 eV lower with no O–O or metal–metal bond. A wider search can still find lower ones. A sputtered or ALD film isn't made so, and its structure may differ.", "known_errors": "Against PySCF's r²SCAN with all electrons in 11 small molecules, the gradients at In, Ga and Zn were on average 10 to 12% too small with the usual potentials, and 2 to 4% with semicore ones, which free the next s and p shells. With either they were about 4% too small at O, and 3% too large at H. In four cells of amorphous InGaZnO₄, semicore potentials raised In's by 10%, Ga's by 9% and Zn's by 4%. No value here is corrected for that. In five defects' cells with the usual potentials, a cutoff of 600 eV or four k-points moved an element's in r²SCAN by under 1% on average. No larger cell was tried, and no second code has repeated a film.", "lab_check": "Against seven measured couplings of Zn, Ga and O in crystalline oxides and hydroxides, r²SCAN's median miss was 20%, which misses our bar of 15%, LAK's 20% and HSE06's 18%. r²SCAN's were 20 to 26% too small at three Ga, 43% at the one Zn, and up to 17% too large at three O. With semicore potentials, which we tried afterwards, its median miss was 18%. We found none at In or H, or in a film.", "series": "Quadrupole couplings: added H atoms in amorphous Ga–Zn oxide (Ga:Zn = 2:1)", "cell": {"name": "cell 3, site 101", "atoms_with_no_defect": "Ga48 Zn24 O96", "side_Å": 12.69, "film's_density_g/cm³": 5.08}, "charge": "−1", "hydrogen_is": "a hydroxyl", "atoms_within_4_Å_of_the_defect_or_described_below,_by_their_numbers_in_this_cell,_xyz_in_Å": "H 168: 0.00 0.00 0.00; O 132: -0.82 0.49 0.28; O 152: 1.45 -0.44 -0.79; Ga 32: -1.76 -0.38 1.61; Ga 29: -1.71 1.23 -1.23; O 106: -0.28 0.95 -2.33; O 80: -0.10 -2.61 -0.34; Ga 0: 1.58 1.30 -1.68; Ga 20: 1.19 -2.09 -1.54; O 91: -0.58 -1.52 2.39; O 101: 2.45 1.65 -0.01; Ga 7: 2.95 -0.22 0.32; O 124: 0.96 1.03 2.74; Zn 50: 0.66 -2.84 1.48; O 75: -3.12 -1.14 0.66; O 87: 2.54 -2.11 0.93; O 140: -1.71 2.94 -0.67; Ga 47: 0.35 -0.44 3.58; Zn 52: 0.71 2.88 2.25; O 123: -3.27 0.48 -1.70; O 160: 0.76 -1.63 -3.28; Ga 23: -0.26 -0.17 -3.80; O 97: -2.45 0.65 2.96; Ga 37: -0.13 3.87 -0.83; O 89: 1.12 3.20 -2.06; Ga 44: -3.60 -1.24 -1.15; Ga 25: 1.01 -4.89 2.61", "about_this_form": ["Its H is bonded as at charge +1, and metals nearby trap the two further electrons. Except in Ga-rich films with no In, such forms nearly always lie over their site's form at +1 in HSE06, even with the Fermi level at the conduction edge.", "The film doesn't go back once this defect is undone, so its changes include a lasting rearrangement."], "nuclei": [{"nucleus": "²H of atom 168", "is": "a hydroxyl's H", "neighbours_(and_how_many_O_each_metal_has)": "nearest O at 0.996 and 1.71 Å; its O has Ga at 1.85 Å (4 O), Ga at 1.90 Å (4 O)", "C_Q_MHz": {"r²SCAN": 0.2, "LAK": 0.198, "HSE06": 0.201}, "η": {"r²SCAN": 0.11, "LAK": 0.12, "HSE06": 0.11}}, {"nucleus": "¹⁷O of atom 132", "is": "a hydroxyl's O", "neighbours_(and_how_many_O_each_metal_has)": "Ga at 1.85 Å (4 O), Ga at 1.90 Å (4 O); H at 0.996 Å", "from_the_defect_Å": 1.0, "in_the_perfect_film": "Ga at 1.81 Å (4 O), Ga at 1.83 Å (4 O), Zn at 2.02 Å (4 O)", "moved_from_there_Å": 0.83, "in_the_perfect_film_in_r²SCAN": {"C_Q_MHz": 5.13, "η": 0.21}, "C_Q_MHz": {"r²SCAN": 5.94, "LAK": 5.73, "HSE06": 6.11}, "η": {"r²SCAN": 0.79, "LAK": 0.91, "HSE06": 0.75}}, {"nucleus": "⁷¹Ga of atom 25", "is": "a metal with a share of the trapped electrons", "neighbours": "O at 1.88, 1.91 and 2.04 Å; nearest metal Zn at 2.37 Å", "from_the_defect_Å": 5.64, "in_the_perfect_film": "O at 1.83, 1.84, 1.87 and 1.90 Å; nearest metal Zn at 3.00 Å", "moved_from_there_Å": 0.36, "s_electrons_gained_in_r²SCAN": 0.16, "in_the_perfect_film_in_r²SCAN": {"C_Q_MHz": -12.3, "η": 0.39}, "C_Q_MHz": {"r²SCAN": -29.1, "LAK": -30.6, "HSE06": -30.3}, "η": {"r²SCAN": 0.67, "LAK": 0.65, "HSE06": 0.67}}, {"nucleus": "⁶⁷Zn of atom 50", "is": "a metal with a share of the trapped electrons", "neighbours": "O at 1.98, 2.02 and 2.09 Å; nearest metal Ga at 2.37 Å", "from_the_defect_Å": 3.27, "in_the_perfect_film": "O at 1.90, 1.91, 1.94 and 2.12 Å; nearest metal Ga at 2.83 Å", "moved_from_there_Å": 0.67, "s_electrons_gained_in_r²SCAN": 0.08, "in_the_perfect_film_in_r²SCAN": {"C_Q_MHz": 29.9, "η": 0.53}, "C_Q_MHz": {"r²SCAN": -21.4, "LAK": -22.3, "HSE06": -22.6}, "η": {"r²SCAN": 0.61, "LAK": 0.59, "HSE06": 0.57}}], "other_atoms_within_4_Å": {"columns": "the atom (and its neighbours), its distance from the defect in Å, C_Q in MHz in the perfect film in r²SCAN, the same here in r²SCAN, LAK and HSE06, and η here in r²SCAN", "rows": ["O 152 (Ga3, was Ga2Zn) 1.71 3.38 3.11 2.88 3.26 0.77", "Ga 32 (4 O) 2.42 5.6 14.0 14.0 14.5 0.02", "Ga 29 (4 O) 2.44 -13.0 22.2 22.4 23.1 0.52", "O 106 (Ga3) 2.53 5.81 5.70 5.41 5.85 0.08", "O 80 (Ga2Zn) 2.64 3.87 4.68 4.37 4.85 0.34", "Ga 0 (5 O, was 4 O) 2.65 -14.6 -5.5 -5.5 -5.9 0.93", "Ga 20 (4 O) 2.85 20.8 18.1 18.0 18.6 0.24", "O 91 (Ga2Zn) 2.89 3.57 4.18 3.83 4.39 0.30", "O 101 (Ga3) 2.96 5.34 4.42 4.18 4.55 0.51", "Ga 7 (5 O, was 4 O) 2.98 10.7 -20.0 -20.1 -20.7 0.26", "O 124 (GaZn2) 3.09 5.53 5.16 4.87 5.32 0.78", "O 75 (Ga3) 3.39 4.84 4.82 4.46 5.05 0.58", "O 87 (Ga3Zn, was Ga2Zn) 3.43 6.69 -3.19 -3.13 -3.28 0.99", "O 140 (Ga2Zn) 3.47 4.57 5.26 4.88 5.43 0.41", "Ga 47 (4 O) 3.63 17.2 14.7 14.7 15.3 0.48", "Zn 52 (4 O) 3.72 23.6 33.7 34.3 33.9 0.39", "O 123 (Ga2Zn) 3.72 5.64 5.77 5.39 5.96 0.51", "O 160 (Ga2Zn) 3.74 6.07 5.69 5.32 5.87 0.70", "Ga 23 (4 O) 3.81 -21.3 19.6 19.6 20.3 0.78", "O 97 (Ga2Zn) 3.90 5.14 5.74 5.45 5.86 0.28", "Ga 37 (4 O) 3.96 -10.4 8.6 8.6 8.9 0.46", "O 89 (Ga2Zn2) 3.96 2.94 -2.71 -2.62 -2.79 0.96", "Ga 44 (4 O) 3.98 -16.6 -15.6 -15.6 -16.2 0.71"]}, "run_times": ["r²SCAN ground state, with core levels and field gradients, in VASP, 2 runs (168 to 169 atoms): 622 to 660 s each on 16 vCPUs (AMD EPYC, Intel Xeon).", "LAK ground state, with core levels and field gradients, in VASP (169 atoms): 645 s on 16 vCPUs (AMD EPYC).", "HSE06 ground state, with core levels and field gradients, in VASP (169 atoms): 3,040 s on 16 vCPUs (Intel Xeon)."]}